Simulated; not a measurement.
{"formula": "Cu2CdSiS4", "space_group": "Pmn2_1", "property": "point defect", "of": {"defect": "Cu vacancy"}, "method": {"name": "HSE06 supercell at one k-point, with the atoms held where r²SCAN left them after a search in PBEsol, and corrected for its size", "program": "VASP 6.6.1, with our DFT code for the band gap and the permittivities, and pydefect 0.10.1 for the correction", "known_error": "This sort of defect wasn't checked systematically, but donors' levels deeper than 0.1 eV were 0.3 eV from measured ones on average, and anion vacancies' 0.5 eV."}, "notes": ["Charges from +1 to −1 were calculated, in a supercell of 64 atoms whose images lie 11.8 Å apart. There, at one mean-value k-point, away from Γ, VASP relaxed six defect structures with PBEsol, and then, with r²SCAN, the best at each charge that the defect held. A relaxation stops, often at its first step in the second functional, once it is predicted to gain under 4 meV more in the first or 8 meV in the second, and that gain is counted. One that runs out of steps may have up to 50 meV left. The size correction (after Kumagai and Oba) uses a static permittivity of 8.5 to 9.7 by axis.", "A shallow level's depth isn't the hybrid's own, since the model takes its mass and permittivity from the study in r²SCAN.", "The remaining notes are on the crystal's structure and ground state.", "r²SCAN puts Cu's and Ag's filled d levels too high, so such a compound's gap is typically 0.6 to 1.1 eV too narrow, and can close."], "caution": "Some of these results are doubtful; see the notes after them.", "structure": {"cell": {"a": 7.611, "b": 6.44, "c": 6.239}, "sites": [["Cu", "4b", 0.2484, 0.1752, 0], ["Cd", "2a", 0, 0.3468, 0.4969], ["Si", "2a", 0, 0.6809, 0.9934], ["S", "2a", 0, 0.359, 0.9042], ["S", "2a", 0, 0.7086, 0.3361], ["S", "4b", 0.2238, 0.8405, 0.8653]], "relaxed_in": "r²SCAN", "starting_structure": "a calculated one from the Materials Project"}, "values": {"host_band_gap_eV": 2.33, "stable_charges": [0, -1], "transition_levels": [{"charges": "0/-1", "above_valence_band_eV": 0.13, "below_conduction_band_eV": 2.2, "kind": "shallow acceptor"}]}, "ground_state": {"method": "r²SCAN", "program": "our DFT code", "energy_above_hull_meV_per_atom": 0, "magnetic_order": "none"}, "notes_on_the_results": {"notes": ["VASP then ran HSE06 on two of the defect's structures and on the perfect cell, with the atoms held. Those are the states that were stable in r²SCAN or might become so, and the hybrid hasn't tested any other charge. The valence-band top is the perfect cell's highest level, moved by r²SCAN's step from its k-point to the true top, and the gap of 2.3 eV is HSE06's by our DFT code.", "As the Fermi level rises through the gap, the defect's charge goes from 0 to −1. (0/−1) is shallow: no deeper state of its hole was found, and a hydrogen-like model with a calculated band mass of 0.82 free-electron masses binds it by roughly 0.13 eV. No positive state was found to be stable in the gap.", "Counting from the valence-band top, the study from r²SCAN's energies, in the same gap, has (0/−1) shallow, about 0.13 eV from the valence-band top by a hydrogen-like model.", "At a charge of −1, its 4 nearest S (at first 2.29 to 2.32 Å away) move about 0.05 Å inwards.", "In HSE06 some of the charge is in a band at a charge of 0, so that state is left out.", "These further numbers aren't settled. A state at a charge of 0 isn't counted, since some of the charge is in a band. If it is counted, then by HSE06's own states, at 0 and −1, (0/−1) lies 0.14 eV above the valence-band top. The energy of so spread a hole depends on the cell. At its one k-point, the perfect crystal's highest filled level lies 0.13 eV below the valence-band top, and the hole gains up to 0.11 eV by exchange with itself."]}, "run_times": {"this_property": ["Our DFT code, r²SCAN single point (16 atoms, 36 k-points): 34 s on 4 vCPUs (Intel Xeon).", "Our DFT code, HSE06 single point with band energies (16 atoms, 54 k-points, bands at 1 k-point): 2.4 min on 16 vCPUs (Intel Xeon).", "Our DFT code, r²SCAN single point with band energies (16 atoms, 64 k-points, bands at 4 k-points): 17 s on 4 vCPUs (AMD EPYC).", "Our DFT code, r²SCAN DFPT Γ-point phonons, permittivity and Born charges with their ground state (16 atoms, 72 k-points, 72-point k-mesh for the density and further k-points of its own for the field's response): 86 s on 16 vCPUs (AMD EPYC).", "pydefect, finite-size charge corrections, 6 runs: 3 s each on 4 vCPUs (AMD EPYC), summing to 18 s.", "Its runs, timed or not, include those on the perfect crystal, and the semilocal search for the defect's structures."]}}